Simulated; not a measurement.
{"reaction": "[Ga(H₂O)₆]³⁺ + S₂O₃²⁻ ⇌ [Ga(S₂O₃)(H₂O)₅]⁺ + H₂O", "what": "Binding of S₂O₃²⁻, to give Ga(III) with 1 × thiosulfate, at a net charge of +1", "ligand": {"name": "thiosulfate", "as_a_neutral_molecule": "H₂S₂O₃", "SMILES_without_its_movable_protons,_and_with_its_donors_numbered": "[S-:1]S([O-:2])(=[O:3])=[O:4]"}, "about": "An equilibrium in water at 25 °C and infinite dilution, of the sort that decides what wet etches, cleans and polishes dissolve and keep in solution. A complex here has one central atom, and is given in its lowest form found, with whatever number of bound waters that has. Ions and ligands are crossed to fill series, so many of these species would really precipitate, polymerise or react further, or form too slowly to be seen, and none of that is considered.", "series": ["Binding of S₂O₃²⁻, to give M(III) with 1 × thiosulfate, at a net charge of +1", "Binding of L, with a charge of −2, to give Ga(III) with 1 × L, at a net charge of +1", "Binding of S₂O₃²⁻, to give Ga(III) with n × thiosulfate, at a net charge of +3 − 2n"], "method": {"solvent": "There are two models of the water, both inside a continuum. The fuller one gives each solute 12 explicit outer waters, beyond any that are bound to its centre. The other has no outer waters. The continuum has no hydrogen bonds, and hydrates small or highly charged ions too weakly, so without outer waters a reaction that neutralises charge is often too favourable by many powers of ten.", "structures": "The learned potential OrbMol-v2, with a cheap continuum and corrections from DFT, searched the number of bound waters, the donors, the protons' places, the shape and the conformation. The lowest forms were then relaxed in B3LYP-D4 by PySCF, in C-PCM water with SMD's radii, with def2-SVP on H to F, def2-TZVP on heavier atoms (less the main groups' f functions), and diffuse functions on N, chalcogens and halogens. They were ranked by their free energy in ωB97M-V, the main method, less 8 kJ/mol for each bound water, which is our estimate of its gain from outer waters. The lowest was given outer waters, as were any close second and any likely form with one or two more bound waters, which may last only among outer ones. The lowest of those was then taken, by that method and the potential's vibrations, or by DFT's own where those were in doubt. It's used in every method. The model with no outer waters uses the form from which that cluster was begun, which needn't be its own lowest. Except under its clusters, a species is described below as it is with no outer waters.", "outer_waters": "The learned potential searched about 250 arrangements of the outer waters on that form, and B3LYP-D4 relaxed the whole of the likeliest cluster in which the solute keeps its protons and ligands. Its vibrations are from one-sided differences of DFT's forces, less the potential's estimate of their anharmonic error. A solute X has the chemical potential of X(H₂O)₁₂, less that of (H₂O)₁₂ at a twelfth of the liquid's concentration. One minimum so stands for the liquid's many arrangements. Bound waters may come off as it relaxes, which leaves more than 12 outer ones, and those further ones are subtracted at water's own chemical potential. The solute's conformation isn't searched again among the waters, so it may keep an inner hydrogen bond that they would really open. A free ligand, or an ion with only water's ligands, usually has the mean of two or three independent searches. Any CCSD(T) value with outer waters is ωB97M-V's, plus what CCSD(T) changes in the reaction without them, in which each proton is for this counted as H₃O⁺ less H₂O. There is none if a species has another form among the waters.", "free_energies": "All methods share the terms for nuclear motion: a rigid rotor with B3LYP-D4's unscaled harmonic vibrations, from differences of its forces, with Grimme's free-rotor entropy for modes under about 100 cm⁻¹. Small imaginary wavenumbers, which waters' nearly free turns often give, count as real. The terms include the spin's multiplicity and the symmetry number, which for a complex and its clusters is that of its donors on the nearest ideal polyhedron, halved if it's chiral and its ligand isn't. A linear complex has the whole molecule's, if that is larger. Other forms, conformers and orbital degeneracy aren't counted. Solutes are at 1 mol/L, and water is the pure liquid.", "energies": "Final energies are single points by PySCF, in the def2-TZVPD basis with density fitting, in SMD's continuum of water at 25 °C, with SMD18's radii for Br and I and at least 2 Å for each metal. Elements past Kr have def2's scalar-relativistic core potentials, and there is no other relativity, no spin–orbit coupling and no counterpoise correction. The second continuum is C-PCM, with 1.2 times the van der Waals radii (1.32 Å for H, and at least 2.4 Å for metals) and no surface tensions. The values in a vacuum are on the same structures. There most ions with two or more negative charges don't bind their last electrons, which only the basis holds in. CCSD(T) is a composite estimate of its basis limit in a vacuum, with ωB97M-V's solvation energy added: Hartree–Fock in quadruple zeta, MP2's correlation extrapolated from triple and quadruple zeta (both by PySCF), and Psi4's DLPNO-CCSD(T) less its local MP2 in triple zeta, with its normal cut-offs, but for a tight one on pairs and looser ones on triples. The bases are jun-cc-pV(n+d)Z for H, B to F and Al to Cl, cc-pwCVnZ for the d block, and aug-cc-pwCVnZ less its highest diffuse shell for the heavier p block, with core potentials from Cu on. The d block's outer cores and the heavier p block's d shells are correlated, and other cores are frozen. On 14 small reactions of ours, the local approximation was 0.014 eV (0.6% of their mean size) from canonical CCSD(T) on average, and at most 0.04 eV (3%), and bound every complex a little too weakly.", "water": "With outer waters, a water molecule's chemical potential is the step from (H₂O)₁₂ to (H₂O)₁₃, by the means of about 16 searches of each. Without them, it's that of one molecule in the continuum, at 55.34 mol/L.", "properties": "Charges, spins and Wiberg's bond orders are of ωB97M-V's orbitals in SMD, in intrinsic atomic orbitals that are built on the free atoms' Hartree–Fock orbitals. The frontier levels are that calculation's too, where the lowest empty one is often a diffuse state, and the dipole is about the centre of mass.", "tests": "Of 464 species that were searched again with twice the starts, 13 came out over 14 kJ/mol lower with outer waters, which is 2.5 powers of ten in a constant, and 13 as much higher. The largest fall was 25 kJ/mol. Of 925 searches of outer waters on ions that had several, 1 ended over 25 kJ/mol above their middle one, or the lower of two. Such a stray is left out, but wouldn't be noticed in a complex with a ligand, which nearly always has only one. In 189 reactions with no outer waters, ωB97M-V/def2-QZVPPD was 2.9 kJ/mol from the main method on average (4.2% of their free energies' mean size). In 189 reactions with no outer waters, ωB97M-V by Psi4 was 0.9 kJ/mol from the main method on average (1.3% of their free energies' mean size).", "runs": "The runs below include those on rival forms, whose warnings needn't apply to the forms that are used."}, "results": [{"model": "with 12 outer waters", "equation": "[Ga(H₂O)₆]³⁺ + S₂O₃²⁻ ⇌ [Ga(S₂O₃)(H₂O)₅]⁺ + H₂O", "known_error": "Against 553 binding constants that were measured, or follow from measured constants, ωB97M-V's values with 12 outer waters were 2.5 powers of ten off on average (50% of their mean size), with a mean error of +1.8. The other methods' average misses were: PBE0-D3(BJ) 3.3, r²SCAN-D4 2.9, CCSD(T) 2.5 (on 131). Between like-charged cases that differ only in the ion or the ligand, the 2741 changes were off by 67% of their measured mean size, and 92% of the 1754 of a power of ten or more had the right sign. Within one oxidation state, the 2708 changes were off by 67% of their measured mean size, and 92% of the 1736 of a power of ten or more had the right sign. The check of ωB97M-V, whose marks were 2 powers of ten, 50% and 85%, was missed. For the 270 with a ligand that we class, like this one, as binding by one donor, the mean error was +0.3, with a standard deviation of 1.9. For the 22 with this case's charges, the mean error was +1.6, with a standard deviation of 1.7. For the 7 with this ion, the mean error was +3.3, with a standard deviation of 3.2. For the 2 with this ligand, the mean error was +0.8.", "scatter": "Independent searches of one solute's outer waters scatter by about 6 kJ/mol, which here is a standard deviation of about 1.3 in the value.", "log₁₀ K of binding": {"ωB97M-V": -0.4, "PBE0-D3(BJ)": 2.3, "r²SCAN-D4": 1.0, "CCSD(T)": 1.9}, "agreement": "The 4 methods differ in sign, and span 2.7. They share the structures and the model of the water, whose errors aren't in that spread."}, {"model": "with no outer waters", "equation": "[Ga(H₂O)₆]³⁺ + S₂O₃²⁻ ⇌ [Ga(S₂O₃)(H₂O)₅]⁺ + H₂O", "known_error": "Against 553 binding constants that were measured, or follow from measured constants, ωB97M-V's values with no outer waters were 9.3 powers of ten off on average (185% of their mean size), with a mean error of +9.3. The other methods' average misses were: PBE0-D3(BJ) 10.0, r²SCAN-D4 10.1, LC-ωPBE-D3(BJ) 10.4, CCSD(T) 9.1 (on 188). Between like-charged cases that differ only in the ion or the ligand, the 2741 changes were off by 121% of their measured mean size, and 93% of the 1754 of a power of ten or more had the right sign. Within one oxidation state, the 2708 changes were off by 120% of their measured mean size, and 93% of the 1736 of a power of ten or more had the right sign. The check of ωB97M-V, whose marks were 2 powers of ten, 50% and 85%, was missed. For the 270 with a ligand that we class, like this one, as binding by one donor, the mean error was +6.9, with a standard deviation of 5.1. For the 22 with this case's charges, the mean error was +14.4, with a standard deviation of 6.3. For the 7 with this ion, the mean error was +16.2, with a standard deviation of 8.6. For the 2 with this ligand, the mean error was +6.5.", "log₁₀ K of binding": {"ωB97M-V": 15.9, "PBE0-D3(BJ)": 18.7, "r²SCAN-D4": 18.2, "LC-ωPBE-D3(BJ)": 17.4, "CCSD(T)": 18.1}, "agreement": "The 5 methods agree in sign, and span 2.8, or 18% of ωB97M-V's value. They share the structures and the model of the water, whose errors aren't in that spread.", "in_another_continuum": {"ωB97M-V in C-PCM": 24.0}}], "free_energy's_parts_kJ_per_mol": {"ωB97M-V energy in a vacuum": -2374.0, "ωB97M-V SMD solvation": 2263.1, "B3LYP-D4 nuclear motion, with spin and symmetry": 20.1, "total with no outer waters": -90.8, "ωB97M-V change to the model with outer waters": 92.9, "total with 12 outer waters": 2.1}, "second_search": {"about": "The species were searched again, with twice the starts and other random numbers, and their outer waters once more. The record's other values are the first search's.", "equation": "[Ga(H₂O)₆]³⁺ + S₂O₃²⁻ ⇌ [Ga(S₂O₃)(H₂O)₅]⁺ + H₂O", "ωB97M-V's log₁₀ K of binding": {"with 12 outer waters": 1.3, "with no outer waters": 15.5}, "ωB97M-V_free_energy_above_the_first_search's_form_with_no_outer_waters_kJ_per_mol": {"[Ga(H₂O)₆]³⁺": 0.7, "S₂O₃²⁻": 0.0, "[Ga(S₂O₃)(H₂O)₅]⁺": 2.9}}, "species": [{"species": "[Ga(H₂O)₆]³⁺", "spin": "singlet", "coordination_number": 6, "shape": "octahedral", "bonds_to_the_centre": [{"donor": "H₂O", "B3LYP-D4_lengths_Å": [1.991, 1.992, 1.993, 1.997, 1.997, 1.997], "ωB97M-V_bond_orders": [0.4, 0.4, 0.4, 0.41, 0.41, 0.41]}], "ωB97M-V_charges_e": {"Ga": 1.45, "H₂O, on average": 0.26}, "most_positive_proton": {"on": "O", "ωB97M-V_charge_e": 0.459, "B3LYP-D4_bond_length_Å": 0.974}, "ωB97M-V_levels_eV": {"highest filled": -13.334, "lowest empty": 0.024}, "ωB97M-V_dipole_D": 5.44, "ωB97M-V_SMD_solvation_energy_kJ_per_mol": -2002.0, "CCSD_T1_diagnostic": 0.0099, "B3LYP-D4_zero_point_energy_kJ_per_mol": 399.4, "symmetry_number": 24, "searched": {"relaxations by the learned potential": 264, "constitutions ranked by DFT": 7, "forms that DFT began to relax": 4}, "its_clusters_with_outer_waters": [{"hydrogen_bonds_given_to_the_outer_waters": 12, "hydrogen_bonds_taken_from_them": 1, "ωB97M-V_charge_on_them_e": 1.03, "B3LYP-D4_bonds_to_the_centre_Å": {"H₂O": [1.981, 1.985, 1.989, 1.994, 2.031, 2.034]}, "ωB97M-V_chemical_potential_less_that_with_no_outer_waters_kJ_per_mol": -91.6}, {"hydrogen_bonds_given_to_the_outer_waters": 12, "hydrogen_bonds_taken_from_them": 2, "ωB97M-V_charge_on_them_e": 1.04, "B3LYP-D4_bonds_to_the_centre_Å": {"H₂O": [1.981, 1.982, 1.991, 1.997, 2.013, 2.026]}, "ωB97M-V_chemical_potential_less_that_with_no_outer_waters_kJ_per_mol": -92.7}, {"hydrogen_bonds_given_to_the_outer_waters": 12, "hydrogen_bonds_taken_from_them": 1, "ωB97M-V_charge_on_them_e": 1.04, "B3LYP-D4_bonds_to_the_centre_Å": {"H₂O": [1.988, 1.988, 1.991, 1.993, 2.008, 2.031]}, "ωB97M-V_chemical_potential_less_that_with_no_outer_waters_kJ_per_mol": -103.5}]}, {"species": "S₂O₃²⁻", "spin": "singlet", "ωB97M-V_most_negative_donor's_charge_e": -1.11, "ωB97M-V_levels_eV": {"highest filled": -7.742, "lowest empty": 0.965}, "ωB97M-V_dipole_D": 1.03, "ωB97M-V_SMD_solvation_energy_kJ_per_mol": -891.0, "CCSD_T1_diagnostic": 0.0173, "B3LYP-D4_zero_point_energy_kJ_per_mol": 34.1, "symmetry_number": 3, "searched": {"relaxations by the learned potential": 176, "constitutions ranked by DFT": 1, "forms that DFT began to relax": 2}, "its_clusters_with_outer_waters": [{"hydrogen_bonds_given_to_the_outer_waters": 0, "hydrogen_bonds_taken_from_them": 8, "ωB97M-V_charge_on_them_e": -0.5, "ωB97M-V_chemical_potential_less_that_with_no_outer_waters_kJ_per_mol": -19.9}, {"hydrogen_bonds_given_to_the_outer_waters": 0, "hydrogen_bonds_taken_from_them": 8, "ωB97M-V_charge_on_them_e": -0.51, "ωB97M-V_chemical_potential_less_that_with_no_outer_waters_kJ_per_mol": -18.9}, {"hydrogen_bonds_given_to_the_outer_waters": 0, "hydrogen_bonds_taken_from_them": 8, "ωB97M-V_charge_on_them_e": -0.51, "ωB97M-V_chemical_potential_less_that_with_no_outer_waters_kJ_per_mol": -23.4}]}, {"species": "[Ga(S₂O₃)(H₂O)₅]⁺", "spin": "singlet", "coordination_number": 6, "shape": "octahedral", "opposite_each_other": ["H₂O and H₂O", "H₂O and H₂O", "H₂O and S of S₂O₃"], "bonds_to_the_centre": [{"donor": "S of S₂O₃", "B3LYP-D4_lengths_Å": [2.335], "ωB97M-V_bond_orders": [0.8]}, {"donor": "H₂O", "B3LYP-D4_lengths_Å": [2.027, 2.03, 2.049, 2.052, 2.056], "ωB97M-V_bond_orders": [0.39, 0.39, 0.37, 0.37, 0.37]}], "ωB97M-V_charges_e": {"Ga": 1.17, "S₂O₃": -1.21, "H₂O, on average": 0.21}, "most_positive_proton": {"on": "O", "ωB97M-V_charge_e": 0.451, "B3LYP-D4_bond_length_Å": 0.974}, "ωB97M-V_levels_eV": {"highest filled": -9.45, "lowest empty": 0.218}, "ωB97M-V_dipole_D": 33.4, "ωB97M-V_SMD_solvation_energy_kJ_per_mol": -599.0, "CCSD_T1_diagnostic": 0.0144, "B3LYP-D4_zero_point_energy_kJ_per_mol": 375.4, "symmetry_number": 4, "searched": {"relaxations by the learned potential": 220, "constitutions ranked by DFT": 28, "forms that DFT began to relax": 9}, "other_forms": [{"form": "[Ga(S₂O₃)(H₂O)₄]⁺", "spin": "singlet", "shape": "octahedral", "donors": {"S of S₂O₃": 1, "sulfuryl O of S₂O₃": 1, "H₂O": 4}, "free_energy_above_it_with_no_outer_waters_kJ_per_mol": {"ωB97M-V": 3.3, "PBE0-D3(BJ)": 9.6, "r²SCAN-D4": 12.0, "LC-ωPBE-D3(BJ)": 3.7}}], "B3LYP-D4_harmonic_wavenumbers_cm⁻¹": "30i 56 101 111 122 130 160 163 171 181 199 209 222 234 242 262 308 315 332 381 382 385 404 405 416 428 492 510 515 521 560 622 692 709 712 756 789 930 963 987 1097 1192 1593 1601 1603 1604 1608 3154 3175 3712 3715 3722 3757 3760 3783 3788 3793", "B3LYP-D4_atoms_Å": "Ga 0.000 0.000 0.000; S 1.446 -1.790 0.398; S 1.075 -2.156 2.433; O 1.935 -3.272 2.792; O 1.404 -0.913 3.162; O -0.364 -2.471 2.555; O 0.518 1.062 1.651; O -1.270 1.574 -0.345; O -0.594 -0.756 -1.809; O 1.426 0.999 -1.093; O -1.615 -0.863 0.868; H -0.850 2.448 -0.442; H -1.442 -1.234 -1.792; H -2.241 -0.245 1.285; H 0.869 0.449 2.360; H 2.123 1.418 -0.556; H -1.883 1.479 -1.095; H -1.323 -1.508 1.574; H -0.645 -0.132 -2.555; H 1.105 1.689 -1.701; H -0.196 1.584 2.055", "its_clusters_with_outer_waters": [{"hydrogen_bonds_given_to_the_outer_waters": 8, "hydrogen_bonds_taken_from_them": 5, "ωB97M-V_charge_on_them_e": 0.51, "B3LYP-D4_bonds_to_the_centre_Å": {"S of S₂O₃": [2.374], "H₂O": [2.025, 2.033, 2.034, 2.036, 2.06]}, "ωB97M-V_chemical_potential_less_that_with_no_outer_waters_kJ_per_mol": -32.8}], "the_first_cluster's_B3LYP-D4_atoms_Å": "Ga 0.000 0.000 0.000; S 1.387 -1.817 -0.641; S 1.590 -2.898 1.131; O 2.463 -4.019 0.817; O 2.183 -1.981 2.139; O 0.240 -3.318 1.559; O 1.182 0.456 1.624; O -1.189 1.522 0.634; O -1.190 -0.161 -1.630; O 1.068 1.295 -1.149; O -1.265 -1.174 1.079; H -1.085 1.738 1.592; H -2.080 -0.582 -1.444; H -1.702 -0.829 1.914; H 1.663 -0.355 1.930; H 1.638 1.927 -0.622; H -1.237 2.384 0.142; H -0.841 -2.040 1.323; H -1.327 0.732 -2.055; H 0.470 1.816 -1.753; H 0.650 0.799 2.394; O 2.272 2.288 -5.296; H 2.424 1.592 -4.606; H 2.547 3.121 -4.883; O -1.524 -2.571 4.787; H -1.773 -2.622 5.722; H -0.599 -2.215 4.780; O -3.345 -1.472 -0.842; H -4.145 -0.954 -0.662; H -2.883 -1.542 0.018; O -0.892 2.226 -2.662; H -0.831 2.311 -3.644; H -1.269 3.030 -2.255; O 2.429 0.235 -3.486; H 1.607 -0.209 -3.805; H 2.157 0.601 -2.623; O 0.919 -1.374 4.585; H 0.664 -0.454 4.406; H 1.354 -1.669 3.757; O 2.620 2.640 0.512; H 2.308 2.005 1.187; H 2.318 3.509 0.822; O -0.418 1.906 -5.290; H -0.874 2.246 -6.075; H 0.541 2.138 -5.398; O -2.409 -0.484 3.367; H -2.214 -1.267 3.952; H -3.370 -0.359 3.372; O -1.537 3.912 -0.601; H -2.398 4.290 -0.361; H -0.890 4.605 -0.391; O -0.595 1.481 3.291; H -1.306 0.833 3.526; H -0.535 2.132 4.005; O -0.057 -0.734 -4.292; H -0.485 -0.720 -3.415; H -0.313 0.120 -4.703"}], "run_times": ["a search by a learned potential (OrbMol-v2, with a cheap continuum), with single points by B3LYP-D4 in C-PCM water in PySCF, 3 runs (3 to 22 atoms): 18 to 231 s each on 8 vCPUs (AMD EPYC, Intel Xeon).", "relaxation of the likeliest forms by B3LYP-D4 in C-PCM water, in PySCF, 4 runs (19 to 21 atoms): 206 to 1,146 s each on 8 vCPUs (AMD EPYC).", "a search by a learned potential (OrbMol-v2, with a cheap continuum), with single points and forces by B3LYP-D4 in C-PCM water in PySCF (22 atoms): 124 s on 8 vCPUs (Intel Xeon).", "relaxation of the likeliest forms by B3LYP-D4 in C-PCM water, in PySCF, 3 runs (3 to 5 atoms): 17 to 62 s each on 4 vCPUs (AMD EPYC, Intel Xeon).", "vibrations by B3LYP-D4 in C-PCM water, in PySCF, 3 runs (3 to 5 atoms): 5 to 86 s each on 4 vCPUs (AMD EPYC, Intel Xeon).", "def2-TZVPD single points in PySCF, in four functionals in SMD water, and in ωB97M-V also in C-PCM and a vacuum, 17 runs (3 to 21 atoms): 11 to 1,018 s each on 4 vCPUs (AMD EPYC, Intel Xeon).", "vibrations by B3LYP-D4 in C-PCM water, in PySCF, 6 runs (18 to 21 atoms): 266 to 640 s each on 16 vCPUs (AMD EPYC, Intel Xeon).", "a search of outer waters by a learned potential (OrbMol-v2, with a cheap continuum), 10 runs (41 to 57 atoms): 370 to 1,700 s each on 32 vCPUs (AMD EPYC, Intel Xeon).", "relaxation with outer waters by B3LYP-D4 in C-PCM water, in PySCF, 10 runs (41 to 57 atoms): 394 to 1,518 s each on 16 vCPUs (AMD EPYC, Intel Xeon).", "vibrations with outer waters by B3LYP-D4 in C-PCM water, in PySCF, 18 runs (41 to 57 atoms): 1,462 to 2,632 s each on 32 vCPUs (AMD EPYC, Intel Xeon).", "def2-TZVPD single points in PySCF, in three functionals in SMD water, 8 runs (41 to 55 atoms): 516 to 1,044 s each on 16 vCPUs (AMD EPYC).", "a search by a learned potential (OrbMol-v2, with a cheap continuum), with single points and forces by B3LYP-D4 in C-PCM water in PySCF, 4 runs (5 to 22 atoms): 57 to 653 s each on 16 vCPUs (AMD EPYC, Intel Xeon).", "def2-TZVPD single points in PySCF, in three functionals in SMD water, 2 runs (57 atoms): 664 to 1,077 s each on 32 vCPUs (AMD EPYC)."]}